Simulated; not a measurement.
{"formula": "Ca2PtIrO6", "space_group": "C2/m", "property": "altermagnetism and spin splitting", "method": {"name": "r²SCAN", "program": "dft", "known_error": "Its classing of a given order agreed with a second analysis for all 137 antiferromagnets in our tests, so it is as sure as the calculated order and structure."}, "notes": ["These values belong to the calculated collinear order, which may well not be the real one, and another order would have others.", "In the calculated order, spins are opposed in half of the Ir–Ir pairs at 3.16 Å. The real crystal's pattern can be another.", "The values leave out spin–orbit coupling.", "The remaining notes are on the crystal's structure and ground state.", "The magnetic orders were compared without spin–orbit coupling, which is strong on Ir, and can change which is lowest.", "r²SCAN can choose the wrong magnetic order, or give one to a crystal that really has none."], "caution": "The crystal's structure or ground state is in some doubt; see the notes after the results.", "structure": {"cell": {"a": 9.856, "b": 3.161, "c": 7.297, "beta": 90.15}, "sites": [["Ca", "4i", 0.2482, 0, 0.2546], ["Pt", "2a", 0, 0, 0], ["Ir", "2c", 0, 0, 0.5], ["O", "4i", 0.0807, 0, 0.7463], ["O", "4i", 0.3712, 0, 0.9552], ["O", "4i", 0.3744, 0, 0.5511]], "relaxed_in": "r²SCAN", "starting_structure": "a calculated one from the Materials Project"}, "values": {"is_altermagnet": false, "largest_spin_moment_within_a_sphere_μB": 0.44}, "ground_state": {"method": "r²SCAN", "program": "dft", "energy_above_hull_meV_per_atom": 5, "magnetic_order": "antiferromagnetic"}, "notes_on_the_results": {"notes": ["It isn't an altermagnet, since a translation takes one spin's atoms to the other's, which makes the two spins' bands the same at every k-point. None of the orders that were searched is one.", "The remaining notes are on the crystal's structure and ground state.", "The ground state's band edges weren't searched for again with spin–orbit coupling, so its gap with that may be too wide.", "Without a U, the gap in r²SCAN of a compound with moments on an open d shell can be several times too narrow."]}}